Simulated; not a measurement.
{"formula": "RbKMoSe4", "space_group": "P2_1/m", "property": "electric field gradients and quadrupole couplings", "method": {"name": "r²SCAN+rVV10", "program": "dft", "known_error": "In our tests on 74 crystals, 83 quadrupole couplings of various elements lay typically 10% from the measured ones, and within 25% four times in five, though small ones can be far off."}, "notes": ["The gradients are for atoms at rest. Vzz is the tensor's principal value of largest size. A coupling is the size of eQVzz/h, for the isotope's tabulated quadrupole moment Q (Stone, IAEA, INDC(NDS)-0833, 2021). A site's number counts its element's sites in the structure's order.", "The remaining notes are on the crystal's structure and ground state.", "The gap in r²SCAN+rVV10 is typically 20 to 30% too narrow, by our tests."], "caution": "Some of these results are doubtful; see the notes after them.", "values": {"sites": {"Rb": {"Vzz_1e21_V_per_m2": 0.94, "asymmetry": 0.97, "isotope": "87Rb", "quadrupole_coupling_size_MHz": 3.04, "highest_NQR_line_MHz": 1.75}, "K": {"Vzz_1e21_V_per_m2": 1.16, "asymmetry": 0.71, "Vzz_axis": "along b", "isotope": "39K", "quadrupole_coupling_size_MHz": 1.69, "highest_NQR_line_MHz": 0.913}, "Mo": {"Vzz_1e21_V_per_m2": 1.53, "asymmetry": 0.71, "isotope": "95Mo", "quadrupole_coupling_size_MHz": 0.812, "highest_NQR_line_MHz": 0.225}, "Se1": {"Vzz_1e21_V_per_m2": 5.07, "asymmetry": 0.25}, "Se2": {"Vzz_1e21_V_per_m2": 4.4, "asymmetry": 0.4}, "Se3": {"Vzz_1e21_V_per_m2": 2.54, "asymmetry": 0.84}}}, "structure": {"cell": {"a": 6.685, "b": 7.115, "c": 9.932, "beta": 110.65}, "sites": [["Rb", "2e", 0.1427, 0.25, 0.3913], ["K", "2e", 0.2973, 0.25, 0.9835], ["Mo", "2e", 0.6657, 0.25, 0.7762], ["Se", "2e", 0.8293, 0.25, 0.0261], ["Se", "2e", 0.9154, 0.25, 0.6634], ["Se", "4f", 0.4474, 0.5097, 0.7054]], "relaxed_in": "r²SCAN+rVV10", "starting_structure": "a calculated one from the Alexandria database"}, "ground_state": {"method": "r²SCAN+rVV10", "program": "dft", "energy_above_hull_meV_per_atom": 4, "magnetic_order": "none"}, "notes_on_the_results": {"notes": ["Where the asymmetry is near 1, Vzz's sign and axis say little."]}, "run_times": {"this_property": ["r²SCAN+rVV10 single point with electric field gradients (14 atoms, 90 k-points): 11 s on 16 vCPUs (Intel Xeon)."]}}